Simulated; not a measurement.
{"formula": "CsCuZrS3", "space_group": "Cmcm", "property": "relaxed structure and ground state", "method": {"name": "PBE", "program": "dft", "in_general": "The crystal is relaxed with density functional theory in a plane-wave PAW code, using PBE, a GGA functional, with spin. DFT starts from a learned potential's guess (PET-MAD or PET-OMat) where that lies near the starting structure, and from the starting structure too where the guess goes far. A few collinear magnetic orders are tried wherever a moment survives, and the relaxation keeps the starting symmetry unless such an order lowers it. All this is at 0 K, for perfectly ordered crystals, without zero-point energy, spin–orbit coupling, a Hubbard U or long-range dispersion forces."}, "values": {"volume_Å3_per_atom": 24.47, "density_g_per_cm3": 4.34, "formation_energy_eV_per_atom": -1.297, "band_gap_eV": 0.66, "least_direct_gap_eV": 0.66, "magnetic_order": "none"}, "structure": {"cell": {"a": 3.802, "b": 15.65, "c": 9.869}, "sites": [["Cs", "4c", 0, 0.2571, 0.25], ["Cu", "4c", 0, 0.5322, 0.25], ["Zr", "4a", 0, 0, 0], ["S", "4c", 0, 0.9445, 0.25], ["S", "8f", 0, 0.3908, 0.552]], "relaxed_in": "PBE", "starting_structure": "a calculated one from the Alexandria database", "before_relaxation": {"space_group": "Cmcm", "cell": {"a": 3.808, "b": 15.649, "c": 9.885}, "sites": [["Cs", "4c", 0, 0.2571, 0.25], ["Cu", "4c", 0, 0.532, 0.25], ["Zr", "4a", 0, 0, 0], ["S", "4c", 0, 0.9441, 0.25], ["S", "8f", 0, 0.3905, 0.5526]]}}, "notes_on_the_results": {"notes": ["Relaxed CsCuZrS₃: space group Cmcm, 12 atoms in the primitive cell, 24.47 Å³ per atom, 4.34 g/cm³", "Neighbours: Cs has 8 S (2 at 3.49, 4 at 3.58 and 2 at 3.64 Å). Cu has 4 S (2 at 2.30 and 2 at 2.34 Å) and 4 Zr at 3.16 Å [CuS₄ tetrahedron, angles 108 to 117°]. Zr has 6 S (4 at 2.61 and 2 at 2.62 Å) and 4 Cu at 3.16 Å [ZrS₆ octahedron, angles 86 to 94°]. S1 has 2 Cu at 2.34 Å (108° apart), 2 Zr at 2.62 Å and 2 Cs at 3.49 Å. S2 has 1 Cu at 2.30 Å, 2 Zr at 2.61 Å and 3 Cs (2 at 3.58 and 1 at 3.64 Å). The shortest Cs–Cs distance is 3.80 Å, Cu–Cu 3.80 Å and Zr–Zr 3.80 Å.", "Formation energy: −1.297 eV per atom, from bcc Cs (space group Im-3m), fcc Cu (space group Fm-3m), hcp Zr (space group P6_3/mmc) and orthorhombic S₈ (space group Fddd).", "Magnetism: no moments survive from a start with parallel spins.", "Band gap (PBE): 0.66 eV, direct, at Γ."]}, "run_times": {"this_calculation": ["The learned potential PET-MAD, first guess at the structure, which DFT may not use (12 atoms): 10 s on 4 vCPUs (Intel Xeon).", "PBE single point, 3 runs (12 atoms): from 8 s (144 k-points) to 21 s (48 k-points, spin-polarised) on 4 vCPUs, summing to 39 s.", "PBE relaxation (12 atoms, 81 k-points, 5 steps): 18 s on 4 vCPUs (Intel Xeon).", "PBE single point with band energies, 2 runs (12 atoms, 80 k-points): 7 s (bands at 8 k-points) and 15 s (bands at 99 k-points) on 4 vCPUs (AMD EPYC).", "Together these used 5.9 vCPU-minutes."]}}